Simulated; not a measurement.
{"formula": "MoO2", "space_group": "P-42_1m", "property": "relaxed structure and formation energy", "method": {"name": "r²SCAN", "program": "dft", "known_error": "On oxides and halides in our tests, it missed measured formation enthalpies by 0.07 eV per atom and volumes by 1% on average."}, "notes": ["The hull is built from a list of measured and predicted phases of these elements, in the same method. Most of those were relaxed by a learned potential and then loosely by DFT, which in a few left the potential's cell as it was.", "In our tests the cohesive energies of 22 transition metals missed by 0.4 eV per atom on average, and a compound carries its elements' errors in proportion.", "The states at the Fermi level are averaged over about 0.1 eV.", "A label such as Mo1 counts that element's sites, in the structure's order.", "The formation energy is relative to bcc Mo and O₂ molecules.", "Without a U, r²SCAN can turn an insulating oxide or halide with moments into a metal.", "r²SCAN can give a metal moments that are too large, or that the real one lacks, and can choose the wrong order."], "caution": "Some of these results are doubtful; see the notes after them.", "values": {"formation_energy_eV_per_atom": -2.077, "energy_above_hull_meV_per_atom": 33, "cohesive_energy_eV_per_atom": 5.85, "band_gap_eV": 0.0, "states_at_fermi_level_per_eV_per_atom": 0.19, "unenhanced_sommerfeld_coefficient_mJ_per_K2_per_mol_of_atoms": 0.45, "density_g_per_cm3": 6.43, "volume_Å3_per_atom": 11.01, "magnetic_order": "ferrimagnetic", "kind_of_order_is_decided_in_this_method": false, "net_moment_μB_per_formula_unit": 0.04, "dimensions_of_bonding": 3, "is_polar": false, "nearest_neighbours_Å": {"Mo–O": 1.93}, "neighbours": {"Mo1": "6 O (2 at 1.93, 2 at 1.98 and 2 at 2.07 Å) and 1 Mo at 2.51 Å [MoO₆ octahedron, angles 85 to 102°]", "Mo2": "6 O (2 at 1.99, 2 at 2.04 and 2 at 2.08 Å) and 1 Mo at 2.51 Å [MoO₆ octahedron, angles 86 to 101°]", "O1": "3 Mo (1 at 2.04, 1 at 2.07 and 1 at 2.08 Å)", "O2": "3 Mo (1 at 1.93, 1 at 1.98 and 1 at 1.99 Å)"}, "lowest_mixture_of_other_formulas": [{"formula": "Mo6O11", "space_group": "P-1", "share_of_atoms": 0.773, "formation_energy_eV_per_atom": -2.037, "structure_is_by_analogy": true}, {"formula": "Mo4O11", "space_group": "P2_1/c", "share_of_atoms": 0.227, "formation_energy_eV_per_atom": -2.113, "structure_is_from": "OQMD"}], "energy_above_that_mixture_meV_per_atom": -23}, "measured": ["Measured on MoO2 (monoclinic, P21/c): cohesive energy 5.9898 eV per atom (0 K).", "Measured on MoO2 (P21/c): cohesive energy 6.03 eV per atom (heats of formation).", "Measured on MoO2 (distorted rutile, P21/c): density 6.47 g/cm³.", "Measured on MoO2 (monoclinic, P21/c): density 6.44 g/cm³.", "Measured on MoO2 (P21/c): formation enthalpy -587.85 kJ/mol (298 K).", "Measured on MoO2 (monoclinic, P21/c): formation enthalpy -589 kJ/mol.", "Measured on MoO2 (P21/c): formation enthalpy -140 kcal/mol.", "Measured on MoO2 (P21/c): volume 10.96 Å³/atom (diffraction).", "Measured on MoO2 (P21/c): volume 10.83 Å³/atom (diffraction)."], "structure": {"cell": {"a": 4.893, "c": 5.517}, "sites": [["Mo", "2c", 0, 0.5, 0.0985], ["Mo", "2c", 0, 0.5, 0.6443], ["O", "4e", 0.2059, 0.7059, 0.3701], ["O", "4e", 0.2224, 0.7224, 0.8726]], "relaxed_in": "r²SCAN", "before_relaxation": {"source": "a calculated one from the Materials Project", "space_group": "P4_2/mnm", "cell": {"a": 4.636, "c": 3.19}, "sites": [["Mo", "2a", 0, 0, 0], ["O", "4f", 0.3047, 0.3047, 0]]}}, "notes_on_the_results": {"notes": ["A learned potential took the first steps in at least one of the crystal's relaxations, and DFT finished the one that gave this structure. No distortion of lower symmetry was looked for, except any that an order of spins or orbitals brings, so the crystal may be unstable against one.", "Another order lies about as low in the rougher runs, and the net moment is small, so the kind of order isn't decided.", "The crystal's relaxation moved far from the starting structure.", "The crystal's relaxation began in space group P4_2/mnm with 6 atoms in the primitive cell, and didn't keep that symmetry.", "The crystal lies 33 meV per atom above another structure of this formula, one from the Materials Project in space group P2_1/c. That structure has a formation energy of −2.110 eV per atom and 10.9 Å³ per atom, and is listed with 12 atoms in its primitive cell. On its own mesh of k-points, that structure's gap is zero in r²SCAN. The Materials Project or the COD lists a sample in that space group.", "Its electrons could fill whole bands, but these overlap the next by at least 0.71 eV."]}, "run_times": {"relaxation_and_ground_state": ["r²SCAN single point, 44 runs: from 3 s (6 atoms, 175 k-points, spin-polarised) to 86 s (12 atoms, 192 k-points, spin-polarised, light settings) on 4 vCPUs (AMD EPYC), summing to 18 min.", "r²SCAN single point, 14 runs (spin-polarised): from 4 s (12 atoms, 192 k-points, light settings) to 99 s (24 atoms, 384 k-points) on 16 vCPUs (AMD EPYC), summing to 4.0 min.", "r²SCAN relaxation, 5 runs (6 atoms): from 18 s (576 k-points, 4 steps) to 60 s (512 k-points, 10 steps) on 4 vCPUs (AMD EPYC), summing to 2.5 min.", "r²SCAN relaxation, 13 runs: from 5 s (6 atoms, 1,274 k-points, 4 steps) to 4.8 min (24 atoms, 168 k-points, spin-polarised, 6 steps) on 16 vCPUs, summing to 20 min.", "r²SCAN single point, 24 runs: from 19 s (12 atoms, 192 k-points, light settings) to 8.2 min (24 atoms, 96 k-points, spin-polarised, light settings) on 4 vCPUs (Intel Xeon), summing to 66 min.", "r²SCAN single point (24 atoms, 384 k-points, spin-polarised): 12 min on 16 vCPUs (Intel Xeon).", "r²SCAN relaxation, 3 runs (12 atoms, 288 k-points): from 73 s (5 steps) to 5.8 min (spin-polarised, 5 steps) on 4 vCPUs (Intel Xeon), summing to 11 min.", "r²SCAN single point, with its SCF unconverged (24 atoms, 384 k-points, spin-polarised): 28 min on 4 vCPUs (Intel Xeon).", "r²SCAN single point with band energies (12 atoms, 768 k-points, bands at 160 k-points, spin-polarised): 3.3 min on 4 vCPUs (Intel Xeon).", "Together these used 18 vCPU-hours."]}}